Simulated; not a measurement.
{"formula": "ZrNb2B6", "space_group": "P6/mmm", "property": "electric field gradients and quadrupole couplings", "method": {"name": "r²SCAN", "program": "dft", "known_error": "In our tests on 74 crystals, 83 quadrupole couplings of various elements lay typically 10% from the measured ones, and within 25% four times in five, though small ones can be far off."}, "notes": ["The gradients are for atoms at rest. Vzz is the tensor's principal value of largest size. A coupling is the size of eQVzz/h, for the isotope's tabulated quadrupole moment Q (Stone, IAEA, INDC(NDS)-0833, 2021)."], "caution": "Some of these results are doubtful; see the notes after them.", "structure": {"cell": {"a": 5.41, "c": 3.393}, "sites": [["Zr", "1a", 0, 0, 0], ["Nb", "2c", "1/3", "2/3", 0], ["B", "6k", 0.3357, 0, 0.5]], "relaxed_in": "r²SCAN", "starting_structure": "a calculated one from the Alexandria database"}, "values": {"sites": {"Zr": {"Vzz_1e21_V_per_m2": 3.23, "asymmetry": 0.0, "isotope": "91Zr", "quadrupole_coupling_size_MHz": 13.8, "highest_NQR_line_MHz": 4.13}, "Nb": {"Vzz_1e21_V_per_m2": 5.4, "asymmetry": 0.0, "isotope": "93Nb", "quadrupole_coupling_size_MHz": 41.8, "highest_NQR_line_MHz": 6.96}, "B": {"Vzz_1e21_V_per_m2": -0.2, "asymmetry": 0.15, "Vzz_axis": "at right angles to c (towards a neighbouring B)", "isotope": "11B", "quadrupole_coupling_size_MHz": 0.197, "highest_NQR_line_MHz": 0.099}}}, "ground_state": {"method": "r²SCAN", "program": "dft", "energy_above_hull_meV_per_atom": 8, "magnetic_order": "none"}, "notes_on_the_results": {"notes": ["By Löwdin's projections, B's p orbital along the axis of Vzz holds 0.85 electrons, and the two across it 0.87 each on average. These counts move charge from anions to cations, so they compare only between sites with like neighbours, and to about 0.03 electron. In our tests an imbalance of under 0.2 electron followed the gradient poorly.", "At Zr and Nb, a coarser mesh of k-points may change the gradient by up to a quarter, or by 0.04 × 10²¹ V/m² where it is small.", "The remaining notes are on the crystal's structure and ground state.", "Another structure of this formula, one from our own calculations in space group P6/mmm too but with its atoms arranged differently, lies 7 meV per atom below the crystal."]}, "run_times": {"this_property": ["r²SCAN single point with electric field gradients (9 atoms, 5,400 k-points): 8 s on 16 vCPUs (AMD EPYC).", "r²SCAN single point with electric field gradients (9 atoms, 2,736 k-points): 12 s on 4 vCPUs (AMD EPYC).", "r²SCAN single point (9 atoms, 1,215 k-points): 10 s on 4 vCPUs (AMD EPYC).", "Together these used 3.6 vCPU-minutes."]}}